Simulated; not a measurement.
{"formula": "NiCuZn", "space_group": "I4mm", "property": "Bader charges", "method": {"name": "r²SCAN, with Bader's analysis of the density", "program": "our DFT code", "known_error": "In our tests on over 100 crystals, our DFT code's and VASP's mean charges of an element differed by 0.01 e in the median, and by about 0.3 e at most, in perchlorates, where our DFT code's match a calculation with all the electrons."}, "notes": ["A Bader charge is not an oxidation state: in a salt it's usually smaller, and in an alloy it also counts how the atoms share the space.", "Our own script averages the atoms' charges, and gives any maximum of the density on a bond between two like atoms of a non-metal or metalloid to those atoms.", "Electrons between the atoms, as in an electride, count as an atom's unless the density has a maximum there."], "structure": {"cell": {"a": 2.638, "c": 10.003}, "sites": [["Ni", "2a", 0, 0, 0], ["Cu", "2a", 0, 0, 0.3378], ["Zn", "2a", 0, 0, 0.6624]], "relaxed_in": "r²SCAN", "starting_structure": "a calculated one from the Alexandria database"}, "values": {"mean_charges_e": {"Ni": -0.16, "Cu": -0.05, "Zn": 0.21}, "mean_basin_volumes_Å3": {"Ni": 11.7, "Cu": 11.7, "Zn": 11.4}}, "ground_state": {"method": "r²SCAN", "program": "our DFT code", "energy_above_hull_meV_per_atom": 64, "magnetic_order": "none"}, "run_times": {"this_property": ["Our DFT code, r²SCAN single point with Bader charges (3 atoms, 6,561 k-points): 47 s on 4 vCPUs (Intel Xeon)."]}}